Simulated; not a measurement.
{"material": "CuAu(101) on GaN(10−10) (wurtzite structure)", "family": "metal films on covalent crystals", "design": {"metal": "CuAu(101)", "substrate": "GaN(10-10)"}, "interface": "CuAu(101) on GaN(10−10) (wurtzite structure)", "metal_structure": "L1₀", "model": "A clean film on a clean face, at 0 K. It is strained to a common cell with at least six of its atoms to a layer, and never to a smaller one or a multiple of that, even where the two lattices match, so it usually meets the face at many different sites. The work of adhesion is the work to part them, or twice the metal's surface energy if that is less. The contact angle follows from it by the Young–Dupré equation.", "method": "r²SCAN+rVV10 with PAW at 450 eV, in the DFT code. The learned potential PET-MAD searched for the face's reconstruction and the film's placing, and DFT relaxed the lowest that it found, with the ceramic's lower half held and the film's outer layers rigid. There is no dipole correction. Each material's crystal and surface energy, and an insulator's band edges, were calculated once beforehand, and aren't among this design's timed runs.", "check_against_measurements": {"summary": "This method failed its check. The work of adhesion was compared with published wetting, mostly read at second hand. Nearly all is of liquid drops, whose works were divided by 0.78, the median ratio of the liquids' measured tensions to the calculated surface energies. On 27 pairs, changes were 0.65 J/m² off, where 0.45 was allowed and predicting none gives 0.61, and the values were 0.7 J/m² too high on average, perhaps because the measured faces were oxidised. Changes of metal on one crystal were 0.44 off, against 0.70, and changes of crystal 0.92, against 0.36. The angle was not scored, and the height and the barrier are unchecked. Only six of the listed crystals were compared, and no film of Sb, Bi or a compound.", "properties": {}}, "warnings": ["The film is perfectly ordered, and none of its elements is let gather at a face. Its contact angle is only formal."], "work_of_adhesion_J_per_m2": 1.68, "work_to_part_J_per_m2": 1.68, "work_to_part_before_sides_relax_J_per_m2": 2.25, "work_to_part_by_PET_MAD_J_per_m2": 1.21, "given_back_as_sides_relax_J_per_m2": {"film": 0.22, "ceramic": 0.35}, "contact_angle_degrees": 79, "metal_surface_energy_J_per_m2": 1.41, "ceramic_surface_energy_mean_of_both_faces_J_per_m2": 2.07, "first_layer_above_highest_ceramic_atom_angstrom": 2.24, "first_layer_to_nearest_ceramic_atom": {"Au–Ga": {"least_angstrom": 2.53, "mean_angstrom": 2.91, "film_atoms": 4, "film_atoms_near_the_least": 2, "near_means_within_angstrom": 0.35}, "Au–N": {"least_angstrom": 2.83, "mean_angstrom": 3.07, "film_atoms": 4, "film_atoms_near_the_least": 3, "near_means_within_angstrom": 0.35}, "Cu–Ga": {"least_angstrom": 2.56, "mean_angstrom": 2.72, "film_atoms": 4, "film_atoms_near_the_least": 3, "near_means_within_angstrom": 0.35}, "Cu–N": {"least_angstrom": 1.98, "mean_angstrom": 2.54, "film_atoms": 4, "film_atoms_near_the_least": 2, "near_means_within_angstrom": 0.35}}, "in_the_top_angstrom_of_a_cell_of_the_bare_face": "2 N and 2 Ga", "area_angstrom2": 49.3, "film_principal_strains": [0.0142, -0.0587], "angle_as_laid_between_film_shortest_in_plane_bond_and_face_shortest_repeat_degrees": 28.5, "k_mesh": [5, 3, 1], "electron_barrier_with_HSE06_edges_eV": 1.65, "ceramic_HSE06_gap_on_its_mesh_eV": 3.25, "barrier_range_over_the_middle_atoms_eV": 0.38, "barrier_definition": "The bulk's HSE06 conduction edge, lined up on the electrostatic potential at the slab's middle atoms, less the slab's r²SCAN+rVV10 Fermi level. The range is the span of those atoms' line-ups. That span is between single sites of a thin, relaxed slab, and isn't the mean's error. In 173 test designs the innermost atoms alone moved the mean by at most about 0.25 eV.", "bulk_HSE06_and_r2SCAN_edges_seconds_on_16_CPUs": 12, "crystals": ["CuAu is indexed in P4/mmm, with a = 2.845 Å, c = 3.533 Å, as DFT relaxed it. It started from the Crystallography Open Database's entry 9004223, which PET-MAD relaxed first."], "structure_relaxed_by_PET_MAD": {"cell_angstrom": [[0.0, 5.173, 0.0], [-9.529, 0.0, 0.0], [0.0, 0.0, 26.527]], "elements": ["Ga", "Ga", "Ga", "N", "N", "N", "Ga", "Ga", "Ga", "N", "N", "N", "Ga", "Ga", "Ga", "N", "N", "N", "Ga", "Ga", "Ga", "N", "N", "N", "Ga", "Ga", "Ga", "N", "N", "N", "Ga", "Ga", "Ga", "N", "N", "N", "Cu", "Cu", "Cu", "Cu", "Au", "Au", "Au", "Au", "Cu", "Cu", "Cu", "Cu", "Au", "Au", "Au", "Au", "Cu", "Cu", "Cu", "Cu", "Au", "Au", "Au", "Au", "Cu", "Cu", "Cu", "Cu", "Au", "Au", "Au", "Au"], "positions_angstrom": [[-6.354, 0.158, 5.717], [-3.177, 0.158, 5.717], [-0.001, 0.158, 5.717], [-6.354, 1.953, 5.5], [-3.178, 1.953, 5.5], [-0.002, 1.953, 5.5], [-4.766, 2.57, 6.298], [-1.59, 2.57, 6.298], [-7.942, 2.57, 6.298], [-4.765, 4.512, 6.34], [-1.589, 4.512, 6.34], [-7.942, 4.512, 6.34], [-4.764, 0.008, 8.232], [-1.588, 0.008, 8.232], [-7.941, 0.008, 8.232], [-4.764, 1.957, 8.232], [-1.588, 1.957, 8.232], [-7.941, 1.957, 8.232], [-6.352, 2.587, 9.102], [-3.174, 2.588, 9.121], [-0.002, 2.583, 9.12], [-6.353, 4.535, 9.107], [-3.18, 4.541, 9.123], [0.003, 4.535, 9.123], [-6.363, 5.176, 10.97], [-3.175, 5.18, 11.008], [-0.001, 5.153, 11.019], [-6.344, 1.944, 10.955], [-3.184, 1.952, 11.0], [-0.01, 1.924, 10.984], [-4.776, 2.652, 11.839], [-1.59, 2.619, 11.863], [-7.937, 2.587, 11.809], [-4.784, 4.579, 11.876], [-1.593, 4.514, 11.839], [-7.925, 4.496, 11.858], [-7.645, 4.394, 13.829], [-14.614, 5.342, 13.703], [-10.019, 2.973, 14.23], [-12.295, 6.788, 14.143], [-10.001, 5.588, 14.229], [-7.638, 6.951, 14.258], [-12.334, 4.177, 14.341], [-14.675, 2.713, 14.36], [-8.737, 6.122, 16.553], [-15.913, 7.443, 16.637], [-11.103, 4.815, 16.563], [-13.526, 3.536, 16.606], [-8.701, 3.546, 16.465], [-15.884, 4.851, 16.134], [-11.101, 7.382, 16.556], [-13.506, 6.088, 16.461], [-7.307, 3.752, 18.811], [-14.454, 5.045, 18.811], [-9.69, 7.631, 18.811], [-12.072, 6.338, 18.811], [-9.69, 5.045, 18.812], [-7.307, 6.338, 18.812], [-12.072, 3.751, 18.812], [-14.454, 7.631, 18.812], [-8.245, 5.278, 21.027], [-15.391, 6.571, 21.027], [-10.627, 3.985, 21.027], [-13.009, 7.864, 21.027], [-8.245, 7.864, 21.028], [-15.391, 3.985, 21.028], [-10.627, 6.571, 21.028], [-13.009, 5.278, 21.028]]}, "structure_relaxed_by_DFT": {"cell_angstrom": [[0.0, 5.173, 0.0], [-9.529, 0.0, 0.0], [0.0, 0.0, 26.527]], "elements": ["Ga", "Ga", "Ga", "N", "N", "N", "Ga", "Ga", "Ga", "N", "N", "N", "Ga", "Ga", "Ga", "N", "N", "N", "Ga", "Ga", "Ga", "N", "N", "N", "Ga", "Ga", "Ga", "N", "N", "N", "Ga", "Ga", "Ga", "N", "N", "N", "Cu", "Cu", "Cu", "Cu", "Au", "Au", "Au", "Au", "Cu", "Cu", "Cu", "Cu", "Au", "Au", "Au", "Au", "Cu", "Cu", "Cu", "Cu", "Au", "Au", "Au", "Au", "Cu", "Cu", "Cu", "Cu", "Au", "Au", "Au", "Au"], "positions_angstrom": [[-6.354, 0.158, 5.717], [-3.177, 0.158, 5.717], [-0.001, 0.158, 5.717], [-6.354, 1.953, 5.5], [-3.178, 1.953, 5.5], [-0.002, 1.953, 5.5], [-4.766, 2.57, 6.298], [-1.59, 2.57, 6.298], [-7.942, 2.57, 6.298], [-4.765, 4.512, 6.34], [-1.589, 4.512, 6.34], [-7.942, 4.512, 6.34], [-4.764, 0.008, 8.232], [-1.588, 0.008, 8.232], [-7.941, 0.008, 8.232], [-4.764, 1.957, 8.232], [-1.588, 1.957, 8.232], [-7.941, 1.957, 8.232], [-6.353, 2.587, 9.098], [-3.174, 2.588, 9.119], [-0.003, 2.583, 9.118], [-6.353, 4.533, 9.1], [-3.181, 4.539, 9.116], [0.004, 4.534, 9.116], [-6.364, 5.176, 10.96], [-3.175, 5.18, 10.997], [-0.006, 5.152, 11.011], [-6.346, 1.942, 10.943], [-3.186, 1.952, 10.99], [-0.013, 1.921, 10.972], [-4.779, 2.647, 11.834], [-1.594, 2.612, 11.874], [-7.942, 2.576, 11.803], [-4.786, 4.576, 11.846], [-1.596, 4.506, 11.808], [-7.926, 4.483, 11.821], [-7.704, 4.335, 13.785], [-14.589, 5.357, 13.657], [-10.008, 2.926, 14.156], [-12.272, 6.804, 14.082], [-9.997, 5.547, 14.281], [-7.619, 6.899, 14.225], [-12.327, 4.188, 14.354], [-14.665, 2.734, 14.341], [-8.743, 6.201, 16.552], [-15.95, 7.506, 16.604], [-11.138, 4.876, 16.578], [-13.578, 3.587, 16.593], [-8.732, 3.621, 16.362], [-15.898, 4.902, 16.056], [-11.126, 7.442, 16.488], [-13.52, 6.13, 16.38], [-7.288, 3.715, 18.744], [-14.435, 5.008, 18.744], [-9.671, 7.594, 18.744], [-12.053, 6.301, 18.744], [-9.671, 5.008, 18.744], [-7.288, 6.301, 18.744], [-12.053, 3.715, 18.744], [-14.435, 7.594, 18.744], [-8.226, 5.241, 20.96], [-15.372, 6.534, 20.96], [-10.608, 3.948, 20.96], [-12.99, 7.827, 20.96], [-8.226, 7.827, 20.96], [-15.372, 3.948, 20.96], [-10.608, 6.534, 20.96], [-12.99, 5.241, 20.96]]}, "run_times": ["search of a film's placings with PET-MAD (68 atoms): 55 s on 16 vCPUs (Intel Xeon).", "r²SCAN+rVV10 relaxation of a slab, 5 runs (32 to 68 atoms): 53 to 476 s each on 16 vCPUs (Intel Xeon).", "r²SCAN+rVV10 levels of a slab (68 atoms): 67 s on 16 vCPUs (Intel Xeon)."]}